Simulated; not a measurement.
{"material": "Pm-3m ScPd₃(100) on I4/mmm Gd₂BiO₂(001)", "family": "joints between two conductors", "design": {"substrate": "Gd2BiO2", "film": "ScPd3", "fit": 1}, "method": "One abrupt interface between two stoichiometric slabs in vacuum, at 0 K, with the film strained to the substrate. Indices are on the axes of each space group's standard setting. Each crystal was relaxed beforehand in r²SCAN+rVV10 in VASP. The learned potential PET-MAD ranked its faces and endings, and with D3 chose the arrangement, and but for magnetic metals and some other magnets set the film's thinning and inner displacements and each slab's far face, which DFT holds as they are. r²SCAN+rVV10 in our DFT code (PAW, 480 eV, dipole correction) relaxed up to 6 Å on each side of the interface, and the same atoms of each slab alone, for up to three pairs of endings. The values are those of the pair with the highest work of separation less the cost of its two cuts, which is the potential's less what the bare slabs gain in DFT.", "check_against_measurements": {"summary": "The works were compared with published values for 30 pairs. The 6 pairs of solid elements, whose values rest on estimated surface energies, were 0.27 J/m² off (root mean square), but the 24 of a metal on a carbide, nitride or boride, mostly measured as liquid drops and then raised by 28% (the median by which the solid metals' calculated surface energies exceed their liquids' measured surface tensions), were 1.3 J/m² too high on average, and their differences hardly beat predicting none (1.15 against 1.26 J/m²). The work functions of 41 faces, nearly all of elements, were 0.31 eV off, and 0.11 eV too low on average. Works between other compounds, and the distance, are unchecked. About a fifth of the library was added after this comparison: most of its magnets, ordered alloys and semimetals, every crystal of over 24 atoms, and those with Pr, Nd or a noble gas.", "properties": {"work of separation": {"bar": "missed, with an error in a change of 1.18 J/m², against a bar of 0.45 and 1.44 for predicting no change", "least_change_taken_as_resolved": "1.45 J/m²"}, "contact potential": {"bar": "missed, with an error in a change of 0.41 eV, against a bar of 0.30 and 0.82 for predicting no change", "least_change_taken_as_resolved": "0.45 eV"}}}, "known_limit": "Where our DFT code holds a lanthanide's 4f shell in the core, it uses pslibrary's PAW files with an added f projector. That projector was set by agreement with VASP, so a repeat in VASP isn't wholly independent.", "warnings": ["The 4f electrons of Gd are held in the core, as for a trivalent atom, by pslibrary's PAW files with an added f projector that was set by agreement with VASP.", "Nothing tests how far the two crystals would react in time, or whether this interface could be grown. Other faces, endings or oxygen contents can give very different values."], "substrate": {"formula": "Gd2BiO2", "space_group": "I4/mmm", "lattice_lengths_A": [3.882, 3.882, 13.511], "face": "(001)", "cells_in_the_ending": 1, "outer_planes_before_relaxing": "Gd, O₂ at 1.1 Å, Gd at 2.3 Å", "on_the_relaxed_bare_face": "each element's outermost atom lies at a depth of 0.0 Å for Gd, 1.0 Å for O and 4.3 Å for Bi", "bare_work_function_eV": 3.99}, "film": {"formula": "ScPd3", "space_group": "Pm-3m", "lattice_lengths_A": [3.966, 3.966, 3.966], "face": "(100)", "cells_in_the_ending": 1, "outer_planes_before_relaxing": "Pd₂, ScPd at 2.0 Å", "on_the_relaxed_bare_face": "each element's outermost atom lies at a depth of 0.0 Å for Pd and 2.0 Å for Sc", "note": "The lattice lengths are the unstrained crystal's, and the bare levels the strained film's.", "bare_work_function_eV": 4.85}, "fit": "1 cell of ScPd₃(100) on 1 of Gd₂BiO₂(001), with [001] along [010], in 15.1 Å² and 22 atoms; the film is strained by −2.1% and −2.1% in the plane and +2.4% along its normal", "values": {"work_of_separation_J_per_m2": 3.35, "shortest_distance_across_A": 3.02, "contact_potential_eV": 0.87}, "standard_errors": {}, "definitions": {"work_of_separation_J_per_m2": "The energy to part the interface into two relaxed slabs, with the film still strained.", "shortest_distance_across_A": "The shortest distance between an atom of the substrate and one of the film.", "contact_potential_eV": "The film's work function less the substrate's, on the bare faces that join."}, "search": ["the learned potential PET-MAD, with D3's dispersion, relaxed 32 placings of 4 pairs of endings, and has a work of separation of 3.25 J/m² for this one", "Gd₂BiO₂ ends, before relaxing and in one cell of its face, in Gd, O₂ at 1.1 Å, Gd at 2.3 Å", "ScPd₃ ends, before relaxing and in one cell of its face, in Pd₂, ScPd at 2.0 Å", "the potential has no spin, and was given Y in place of Gd"], "other_endings": ["in the same DFT with Gd₂BiO₂ ending in Bi, Gd at 2.3 Å, which ranks 0.29 J/m² behind: contact potential −0.48 eV and work of separation 3.05 J/m², with a bare work function of 5.33 eV for Gd₂BiO₂ and Pd–Bi nearest across (its joined cell's furthest atom, of Gd, moved 0.18 Å)", "in the same DFT with Gd₂BiO₂ ending in Bi, Gd at 2.3 Å and ScPd₃ ending in ScPd, Pd₂ at 2.0 Å, which ranks 0.60 J/m² behind: contact potential −1.06 eV and work of separation 2.73 J/m², with a bare work function of 5.33 eV for Gd₂BiO₂, a bare work function of 4.27 eV for ScPd₃ and Pd–Bi nearest across (its joined cell's furthest atom, of Bi, moved 0.24 Å)"], "bonding": "shortest distance across 3.02 Å (Pd–Gd, the film's atom first); contacts within 1.17 times their covalent radii and 0.7 Å of both atoms' shortest: Pd–Gd 26.5 per nm² at 3.02 Å", "structure": {"cell_A": [[3.882, 0.0, 0.0], [0.0, 3.882, 0.0], [0.0, 0.0, 38.4]], "symbols": "Bi Gd O O Gd Bi Gd O O Gd Sc Pd Pd Pd Sc Pd Pd Pd Sc Pd Pd Pd", "substrate_atoms": 10, "positions_from_the_learned_potential_A": [[3.87, 3.88, 7.37], [1.93, 1.94, 9.84], [1.93, 0.0, 10.94], [3.87, 1.94, 10.94], [3.87, 0.0, 12.02], [1.94, 1.94, 14.22], [3.87, 0.02, 16.45], [3.87, 1.96, 17.55], [1.93, 0.02, 17.55], [1.93, 1.96, 18.63], [1.93, 1.97, 31.03], [3.87, 0.02, 30.98], [3.87, 1.97, 29.03], [1.93, 0.03, 29.03], [1.93, 1.97, 26.98], [3.87, 0.03, 27.0], [3.87, 1.97, 24.98], [1.93, 0.03, 24.98], [1.93, 1.96, 22.96], [3.86, 0.03, 22.97], [3.87, 1.97, 20.98], [1.92, 0.03, 20.98]], "relaxed_positions_A": [[3.87, 3.88, 7.37], [1.93, 1.94, 9.84], [1.93, 0.0, 10.94], [3.87, 1.94, 10.94], [3.87, 0.0, 12.02], [1.94, 1.94, 14.22], [3.88, 0.01, 16.49], [3.88, 1.95, 17.6], [1.94, 0.01, 17.6], [1.94, 1.95, 18.74], [1.93, 1.96, 31.11], [3.87, 0.02, 31.07], [3.87, 1.96, 29.11], [1.93, 0.02, 29.11], [1.93, 1.96, 27.06], [3.87, 0.02, 27.08], [3.87, 1.96, 25.05], [1.93, 0.02, 25.05], [1.93, 1.96, 23.09], [3.87, 0.02, 23.0], [3.87, 1.96, 21.05], [1.93, 0.02, 21.05]], "largest_force_eV_per_A": 0.02}, "run_times": ["structure search with the learned potential PET-MAD and D3 (22 atoms): 96 s on 16 vCPUs (AMD EPYC).", "r²SCAN+rVV10 relaxation of a slab in our DFT code, 5 runs (10 to 22 atoms): 28 to 118 s each on 16 vCPUs (AMD EPYC).", "r²SCAN+rVV10 single point of a slab in our DFT code, 5 runs (10 to 22 atoms): 26 to 141 s each on 16 vCPUs (AMD EPYC, Intel Xeon).", "r²SCAN+rVV10 relaxation of a slab in our DFT code, 2 runs (12 atoms): 39 to 43 s each on 16 vCPUs (AMD EPYC).", "r²SCAN+rVV10 single point of a slab in our DFT code, 2 runs (12 atoms): 9 to 13 s each on 16 vCPUs (AMD EPYC)."]}